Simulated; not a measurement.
{"formula": "Zr3Bi2Sb", "space_group": "Cmcm", "property": "plasma frequency and Fermi velocity", "method": {"name": "r²SCAN+rVV10", "program": "The DFT code and BoltzTraP2 26.3.1", "known_error": "In our tests on 28 metals, its plasma frequencies missed the measured ones by 13% in the median and were mostly too high, most of all in the magnets Fe and FeSn, at 1.7 and 2.6 times the measured."}, "notes": ["BoltzTraP2 interpolated the bands from 926 irreducible k-points. The sums over the Fermi surface are at 300 K, without spin–orbit coupling. The plasma frequency is Drude's, unscreened. All electrons are taken to have one mean free path λ, which isn't calculated. Correlations that make electrons heavier are left out."], "structure": {"cell": {"a": 3.812, "b": 10.695, "c": 14.404}, "sites": [["Zr", "4c", 0, 0.1168, 0.25], ["Zr", "8f", 0, 0.4273, 0.1117], ["Bi", "8f", 0, 0.1419, 0.0498], ["Sb", "4c", 0, 0.8294, 0.25]], "relaxed_in": "r²SCAN+rVV10", "starting_structure": "a calculated one, made by putting other elements into a structure from the Materials Project or the Crystallography Open Database and relaxing it with the learned potential PET-OMat"}, "values": {"plasma_frequency_eV": 2.34, "rms_fermi_velocity_1e5_m_per_s": 3.03, "resistivity_times_mean_free_path_1e-16_ohm_m2": 29.3, "lowest_plasma_frequency_eV": 2.18, "highest_plasma_frequency_eV": 2.46, "resistivity_times_mean_free_path_along_best_axis_1e-16_ohm_m2": 26.7, "resistivity_times_mean_free_path_along_worst_axis_1e-16_ohm_m2": 33.4}, "ground_state": {"method": "r²SCAN+rVV10", "program": "dft", "energy_above_hull_meV_per_atom": 0, "magnetic_order": "none"}, "notes_on_the_results": {"notes": ["The plasma frequency is 2.46 eV along c, 2.36 along a and 2.18 along b, with a root mean square of 2.34. On their own k-mesh, these sums have 0.56 states per eV and atom at the Fermi level.", "The resistivity times λ is 26.7 × 10⁻¹⁶ Ω m² along c, 28.6 along a and 33.4 along b, with a harmonic mean of 29.3."]}, "run_times": {"this_property": ["r²SCAN+rVV10 single point with band energies, 7 runs (12 atoms, 160 k-points): from 13 s (bands at 60 k-points) to 41 s (bands at 926 k-points) on 16 vCPUs (AMD EPYC), summing to 3.1 min.", "BoltzTraP2, band interpolation and Boltzmann transport, 4 runs (12 atoms, 8 bands): from 4 s (60 irreducible k-points) to 10 s (926 irreducible k-points) on 4 vCPUs (AMD EPYC), summing to 23 s.", "Together these used 52 vCPU-minutes."]}}